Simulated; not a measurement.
{"formula": "Cs2Hg2PdCl8", "space_group": "C2/m", "property": "effective masses", "method": {"name": "r²SCAN+rVV10 without spin–orbit coupling or phonons, as the bare bands' conductivity masses, averaged over each edge's carriers at 300 K", "program": "The DFT code and BoltzTraP2 26.3.1"}, "notes": ["A carrier's mass is the harmonic mean over directions.", "The distance to the next band is the least at one k-point, among the states within 0.1 eV of the edge.", "Spin–orbit coupling on its heavy atoms can change the masses markedly.", "Values are capped at 50 mₑ. A heavier mass is only rough, and the interpolation's noise can make it far too light.", "Coordinates of k are in the reciprocal axes of the conventional cell.", "The remaining notes are on the crystal's structure and ground state.", "In our tests on compounds of Rh, Ir, Pd, Pt or Au with oxygen or a halogen, the gap in r²SCAN+rVV10 was typically 30 to 50% narrower than HSE06's, which may itself be too wide."], "caution": "Some of these results are doubtful; see the notes after them.", "structure": {"cell": {"a": 11.91, "b": 6.831, "c": 9.917, "beta": 111.79}, "sites": [["Cs", "4i", 0.39, 0, 0.1705], ["Hg", "4i", 0.1303, 0, 0.4008], ["Pd", "2a", 0, 0, 0], ["Cl", "4i", 0.0823, 0, 0.692], ["Cl", "4i", 0.3418, 0, 0.5085], ["Cl", "8j", 0.1275, 0.2375, 0.1434]], "relaxed_in": "r²SCAN+rVV10", "starting_structure": "a calculated one, made by putting other elements into a structure from the Materials Project or the Crystallography Open Database and relaxing it with the learned potential PET-OMat"}, "values": {"electron_mass_mₑ": 2.9, "electron_masses_by_direction_mₑ": {"along b": 0.99, "at 4° from the normal to the bc plane": 27, "at 4° from c": "over 50"}, "electron_density_of_states_mass_mₑ": 7.4, "effective_density_of_conduction_states_at_300_K_per_cm3": 5.1e+20, "conduction_bottom_at": "near k = (0.04, 0.49, 0.44)", "distance_to_the_next_conduction_band_eV": 0.69, "hole_mass_mₑ": 11, "hole_masses_by_direction_mₑ": {"at 3° from c": 6.7, "along b": 12, "at 3° from the normal to the bc plane": 24}, "hole_density_of_states_mass_mₑ": 11, "effective_density_of_valence_states_at_300_K_per_cm3": 9e+20, "valence_top_at": "zone-boundary point k = (0.5, 0.5, 0)", "distance_to_the_next_valence_band_eV": 0.0}, "ground_state": {"method": "r²SCAN+rVV10", "program": "dft", "energy_above_hull_meV_per_atom": 0, "magnetic_order": "none"}, "notes_on_the_results": {"notes": ["Electrons, whose edge lies at a point near k = (0.04, 0.49, 0.44): 0.99 mₑ along b, 27.2 at 4° from the normal to the bc plane and 200 at 4° from c, with a harmonic mean of 2.86. Their density-of-states mass, with all bands and valleys, is 7.43 mₑ. At the edge's own wavevector, the next band lies 1.04 eV higher. Among the states within 0.1 eV of the edge, that vertical distance falls to about 0.69 eV."], "on_the_method": {"known_error": "We have no test on bands as narrow as its holes', whose masses depend strongly on the functional, and whose real carriers often hop as small polarons."}}, "run_times": {"this_property": ["r²SCAN+rVV10 single point with band energies, 5 runs (13 atoms, 30 k-points): from 5 s (bands at 44 k-points) to 52 s (bands at 320 k-points) on 16 vCPUs, summing to 1.9 min.", "r²SCAN+rVV10 single point with band energies (13 atoms, 30 k-points, bands at 1 k-point): 15 s on 4 vCPUs (Intel Xeon).", "BoltzTraP2, band interpolation and Boltzmann transport (13 atoms, 6 bands, 499 irreducible k-points): 4 s on 4 vCPUs (Intel Xeon).", "Together these used 32 vCPU-minutes."]}}